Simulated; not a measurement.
{"subject": "a clean grain boundary", "material": "Ti (hcp)", "boundary": "(11-21)[1-100] symmetric tilt boundary", "method": "Plane-wave PAW DFT in our DFT code, at 0 K, without vibrations or spin–orbit coupling. The cell is a periodic bicrystal of 36 atoms, with two equivalent boundaries about 13 Å apart. r²SCAN relaxed its atoms (to 0.01 eV/Å, from a shaken start in place of the program's test for saddles) and its third vector, with the other two held at r²SCAN's bulk lattice. The boundary's energy is the bicrystal's excess over the perfect crystal, on the same k-points in the plane. The work of separation is the energy to part one boundary into two faces in the same repeat, so it has no plastic work and no larger reconstruction. The faces are as the cut leaves them, and may keep part of the boundary. r²SCAN relaxed the faces on a coarser mesh, and their energy is on the bicrystal's. The values in PBEsol and RPBE are single points on r²SCAN's structures, scaled evenly to each method's own bulk volume. The bicrystal's mesh has 144 k-points, a Gaussian smearing of 0.15 eV is extrapolated to none, and the smooth cutoff's middle is 450 eV in r²SCAN, 450 eV in PBEsol and 450 eV in RPBE. The search for lower electronic states was on for these energies.", "search": "Potentials only proposed the structures. 12,487 trials, many with annealing, varied the grains' slide and the boundary's number of atoms, in repeats of up to 4 coincidence cells. Most ran on the learned potential NEP89, and the learned potential PET-MAD ranked the best. The first two searches, which were independent, did not end on the same energy. No other form came close on the potential, and r²SCAN relaxed this one. The cut is the weakest that the potential found among 22 flat and wavy ones, with the two weakest compared in r²SCAN.", "lab_check": "This sort missed its lab check, of clean boundaries in metals. The median of three of our higher-energy boundaries stood for a polycrystal. The energies were measured hot, and ours are at 0 K. Works of separation are unchecked.", "our_tests": "These are of samples from all our crystals. Of 62 boundaries searched again, about three times as long and from other seeds, 4 fell by 3 to 5% in energy and no other by over 1%. In 30, grains 1.7 times as thick changed the energy by 1.3% on average (at most 6.5%), and the excess volume by 0.03 Å (10% of its mean). Relaxing 13 again, with no symmetry and the program's own tolerances and test for saddles, left 12 within 0.5%, while one grain of the other transformed. On six, VASP's r²SCAN was within 3% of our DFT code's in the work of separation, and in the energy within 4%, or 0.003 J/m² for a twin of 0.02.", "doubts": ["In our r²SCAN single points the ω phase lies about 15 meV an atom below hcp, so an ω-like core would be favoured.", "Some of these results are doubtful; see the notes after them."], "geometry": {"relation": "The upper grain is the lower one turned by 180° about the boundary's normal.", "disorientation_deg": 35, "lower_grain's_directions": {"x": "[1-100]", "y": "[11-2-6]"}, "r²SCAN_lattice_constants_A": [2.936, 2.936, 4.638], "in_series": ["symmetric tilt about [1-100], at 145° (the tilt angle, which is 0° on (0001))", "twins by 180° about the boundary's normal"]}, "boundary_energy_J_m2": {"r²SCAN": 0.288, "PBEsol": 0.273, "RPBE": 0.292}, "work_of_separation_J_m2": {"r²SCAN": 3.92, "PBEsol": 4.19, "RPBE": 3.45}, "agreement": "The methods agree on the sign of the boundary's energy, and span 7% of r²SCAN's value. The methods agree on the sign of the work of separation, and span 19% of r²SCAN's value.", "r²SCAN_form": {"about": "A bond joins atoms within 3.52 Å. An atom is disturbed if its nearest shells, of twelve or more atoms, lie, as a root mean square, over a tenth of the shortest bond from their places in either grain. A hole's radius is the distance from its middle to the nearest nucleus. Counts are for one boundary.", "excess_volume_A3_per_A2": -0.05, "repeat_in_coincidence_cells": 1, "repeat's_area_A2": 24.7, "the_boundary's_plane_is": "a glide plane", "disturbed_atoms_per_nm2": 32.3, "net_bonds_missing_per_nm2": -4.0, "bonds_cut_in_separation_per_nm2": 52.6, "shortest_distances_A": {"bicrystal": {"Ti–Ti": 2.73}, "bulk": {"Ti–Ti": 2.87}}, "roomiest_hole's_radius_A": {"bicrystal": 2.02, "bulk": 2.05}}, "r²SCAN_sites": {"about": "The 8 most disturbed of the boundary's unlike sites, and then the bulk's.", "columns": ["element", "height_over_the_boundary_A", "in_each_repeat", "bonds", "shortest_bond_A", "mean_bond_A", "voronoi_volume_A3"], "rows": [["Ti", 0.19, 2, 12, 2.73, 2.89, 16.7], ["Ti", 0.94, 2, 13, 2.73, 2.98, 17.4], ["Ti", 1.79, 2, 12, 2.75, 2.92, 17.3], ["Ti", 2.43, 2, 12, 2.8, 2.92, 17.5], ["Ti", 3.16, 2, 12, 2.82, 2.92, 17.5], ["Ti", 3.91, 2, 12, 2.76, 2.9, 17.0], ["Ti", 4.47, 2, 12, 2.81, 2.89, 17.1], ["Ti", 5.19, 2, 12, 2.85, 2.91, 17.4], ["Ti", "bulk", null, 12, 2.87, 2.9, 17.3]]}, "r²SCAN_structure": {"about": "The relaxed bicrystal, in Cartesian Å. One boundary lies at z = 12.55, and the other at about 0.", "cell": [[5.085, 0.0, 0.0], [2.542, 4.865, 0.0], [0.0, 0.0, 25.095]], "atoms": ["Ti 2.52 0.33 0.19", "Ti 3.79 2.90 0.94", "Ti 5.42 0.82 1.79", "Ti 6.05 3.71 2.43", "Ti 2.70 1.52 3.16", "Ti 3.66 4.09 3.91", "Ti 5.26 1.85 4.47", "Ti 6.19 4.46 5.19", "Ti 2.81 2.26 5.94", "Ti 1.00 0.17 6.61", "Ti 5.26 2.84 7.36", "Ti 3.64 0.58 8.08", "Ti 2.70 3.20 8.64", "Ti 1.11 0.91 9.38", "Ti 5.39 3.58 10.12", "Ti 3.47 1.61 10.76", "Ti 2.57 4.39 11.61", "Ti 1.29 2.10 12.36", "Ti 5.10 4.54 12.73", "Ti 3.84 1.96 13.48", "Ti 2.20 4.04 14.34", "Ti 1.58 1.15 14.98", "Ti 4.93 3.34 15.71", "Ti 3.97 0.77 16.46", "Ti 2.37 3.02 17.01", "Ti 1.44 0.40 17.74", "Ti 4.81 2.60 18.48", "Ti 6.63 4.69 19.16", "Ti 2.37 2.03 19.90", "Ti 3.99 4.28 20.63", "Ti 4.93 1.66 21.18", "Ti 6.52 3.96 21.93", "Ti 2.23 1.28 22.67", "Ti 4.15 3.25 23.30", "Ti 5.06 0.47 24.16", "Ti 6.34 2.76 24.91"]}, "notes_on_the_results": {"doubts": ["Few or none of the search's random starts led straight to this form, so a lower one may well exist.", "The grains are distorted even in their middles (an atom's neighbours lie up to 0.14 Å from their places), so the two boundaries interact. ", "In r²SCAN, PBEsol and RPBE the cleaved cell is spin-polarised."]}, "run_times": ["search for the boundary's low forms, on the learned potential NEP89 (in LAMMPS) and the learned potential PET-MAD, 5 runs: 473 to 1,233 s each on 16 vCPUs (AMD EPYC, Intel Xeon).", "r²SCAN relaxation of the bulk, in our DFT code (2 atoms): 21 s on 16 vCPUs (AMD EPYC).", "r²SCAN relaxation of one form of the boundary, with single points of it and of the perfect crystal, in our DFT code (36 atoms): 99 s on 16 vCPUs (AMD EPYC).", "search for the boundary's lowest vacancy and self-interstitial, on the search's potentials (108 atoms): 54 s on 16 vCPUs (AMD EPYC).", "r²SCAN relaxation of the boundary's supercell, in our DFT code, 2 runs (108 atoms): 24 to 141 s each on 16 vCPUs (AMD EPYC).", "search for the weakest cut, on the learned potential PET-MAD (36 atoms): 51 s on 16 vCPUs (AMD EPYC).", "r²SCAN relaxation and single point of the cleaved cell, in our DFT code, 2 runs (36 atoms): 1,296 to 1,345 s each on 16 vCPUs (AMD EPYC).", "r²SCAN single points of the bicrystal and the perfect crystal, in our DFT code (36 atoms): 174 s on 16 vCPUs (AMD EPYC).", "PBEsol relaxation of the bulk, in our DFT code (2 atoms): 16 s on 16 vCPUs (AMD EPYC).", "PBEsol single points of the bicrystal and the perfect crystal, in our DFT code (36 atoms): 160 s on 16 vCPUs (Intel Xeon).", "PBEsol single point of the cleaved cell, in our DFT code (36 atoms): 215 s on 16 vCPUs (AMD EPYC).", "RPBE relaxation of the bulk, in our DFT code (2 atoms): 20 s on 16 vCPUs (AMD EPYC).", "RPBE single points of the bicrystal and the perfect crystal, in our DFT code (36 atoms): 151 s on 16 vCPUs (Intel Xeon).", "RPBE single point of the cleaved cell, in our DFT code (36 atoms): 217 s on 16 vCPUs (AMD EPYC)."]}